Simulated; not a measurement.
{"formula": "Si3N4", "space_group": "P31c", "property": "a dopant's or impurity's charge states, levels and formation energy", "of": {"defect": "interstitial Mn"}, "series": ["Guests between the atoms in Si3N4 (P31c)", "Mn between the atoms in different crystals"], "results": {"r²SCAN": {"method": {"name": "r²SCAN supercell at one k-point, searched from several starting structures in PBEsol, corrected for its size, and set against HSE06's band edges, with the energies of the states that are stable or nearly so from a larger supercell of 168 atoms", "program": "VASP 6.6.1 for the supercells and the alignment of the band edges, and our DFT code for the host's permittivities, gap in HSE06 and competing phases, with our own scripts for the search, the relaxations and the size correction", "known_error": "As it's run here, against 10 measured levels of interstitials (all in Si or Ge), this method was 0.08 eV off on average, or 7% of the gap (18% at worst), where guessing mid-gap is 27% off. Any that it didn't find in the gap (2) count as at its edge. That passed our mark. The tests of the method as it's run here weren't blind: the calculation, and our rules for which values count, were refined after results on those cases had been seen, though nothing was fitted to them. Formation energies were checked only for 8 interstitial 3d metals in Si, and were 0.43 eV (16%) from measured ones on average, and mostly too low.", "formation_energies": "They are VASP's, all lowered by 0.03 eV, which is our DFT code's difference from it on single points at a charge of +2, each with its own elements. That is because VASP's PAW files here are lighter. At a charge of −4 the shifted energy still lies about 0.15 eV above our DFT code's."}, "values": {"host_band_gap_in_HSE06_eV": 6.13, "stable_charges": [2, 1, 0, -3, -4], "further_charges_may_be_stable": true, "transition_levels": [{"charges": "+2/+1", "above_valence_band_eV": 3.37, "below_conduction_band_eV": 2.77}, {"charges": "+1/0", "above_valence_band_eV": 4.48, "below_conduction_band_eV": 1.65}, {"charges": "0/-3", "above_valence_band_eV": 5.14, "below_conduction_band_eV": 0.99}, {"charges": "-3/-4", "above_valence_band_eV": 5.96, "below_conduction_band_eV": 0.17}], "formation_energy_with_fermi_level_at_valence_band_top_eV": {"+2": -3.17, "+1": 0.2, "0": 4.68, "-1": 10.04, "-2": 15.04, "-3": 20.11, "-4": 26.07}, "formation_energy_with_fermi_level_in_mid_gap_eV": 2.97, "growth_for_these_energies": {"favours_the_defect": "most", "chemical_potentials_from_elements_at_0_K_eV": {"Mn": -0.26}, "in_equilibrium_with": ["solid Mn₅Si₃ from the Materials Project", "solid MnSiN₂ from our own calculations"]}, "unpaired_electrons": {"+2": 5, "+1": 4, "0": 3, "-3": 2, "-4": 1}, "capture_of_a_carrier": {"charge_before": 1, "captures": "hole", "zero_phonon_line_eV": 3.36, "relaxation_energy_eV": 0.66, "mean_phonon_energy_meV": 78, "huang_rhys_factor": 8.5, "classical_barrier_to_nonradiative_capture_eV": 2.75, "emission_peak_if_radiative_eV": 2.7, "emission_width_at_300_K_eV": 0.56}}, "bader_charges": {"method": "Bader's partition of r²SCAN's density in our DFT code, on VASP's structures and spins, in units of e. They are usually much smaller than formal charges.", "by_the_cell's_charge": {"+2": {"guest": 1.41, "nearest_neighbours": [{"element": "N", "count": 7, "mean_charge": -2.38, "in_the_perfect_crystal": -2.41}]}, "+1": {"guest": 0.9, "nearest_neighbours": [{"element": "Si", "count": 3, "mean_charge": 3.2, "in_the_perfect_crystal": 3.21}, {"element": "N", "count": 7, "mean_charge": -2.41, "in_the_perfect_crystal": -2.41}]}, "0": {"guest": 0.51, "nearest_neighbours": [{"element": "Si", "count": 3, "mean_charge": 3.19, "in_the_perfect_crystal": 3.21}, {"element": "N", "count": 4, "mean_charge": -2.44, "in_the_perfect_crystal": -2.41}]}, "−3": {"guest": -0.08, "nearest_neighbours": [{"element": "Si", "count": 4, "mean_charge": 2.63, "in_the_perfect_crystal": 3.21}, {"element": "N", "count": 3, "mean_charge": -2.39, "in_the_perfect_crystal": -2.41}]}, "−4": {"guest": -0.46, "nearest_neighbours": [{"element": "Si", "count": 4, "mean_charge": 2.54, "in_the_perfect_crystal": 3.21}, {"element": "N", "count": 4, "mean_charge": -2.39, "in_the_perfect_crystal": -2.41}]}}}, "second_code": {"method": "Our DFT code repeated the stable states in r²SCAN as single points on VASP's structures and spins, with its own PAW files and its own energies of the elements. It then searched each for a lower electronic state, with the spin free and the atoms held. The structures, the band edges, any change in a larger supercell and any hydrogen-like estimate are taken from the first calculation, so those aren't checked.", "levels_above_valence_band": {"(+2/+1)": {"VASP_eV": 3.37, "dft_eV": 3.36, "difference_as_percent_of_the_gap": 0.0}, "(+1/0)": {"VASP_eV": 4.48, "dft_eV": 4.48, "difference_as_percent_of_the_gap": 0.0}, "(0/−3)": {"VASP_eV": 5.14, "dft_eV": 5.11, "difference_as_percent_of_the_gap": -0.5}, "(−3/−4)": {"VASP_eV": 5.96, "dft_eV": 5.92, "difference_as_percent_of_the_gap": -0.7}}, "formation_energy_from_the_elements_in_mid_gap": {"VASP_eV": 2.73, "dft_eV": 2.71, "difference_as_percent": -1.1}, "search_by_charge": {"+2": "It found no state more than 0.05 eV lower.", "+1": "It found no state more than 0.05 eV lower.", "0": "It found no state more than 0.05 eV lower.", "−3": "It found no state more than 0.05 eV lower.", "−4": "It found no state more than 0.05 eV lower."}}}, "HSE06": {"method": {"name": "HSE06 supercell at one k-point, with the atoms relaxed from where r²SCAN left them after a search in PBEsol, and also from where the other hybrid did, and corrected for its size, with r²SCAN's changes of energy in a larger supercell of 168 atoms", "program": "Our DFT code, after the semilocal runs in VASP 6.6.1, with our own scripts for the search, the relaxations and the size correction", "known_error": "As it's run here, against 9 measured levels of interstitials (all in Si or Ge), this method was 0.13 eV off on average, or 12% of the gap (28% at worst), where guessing mid-gap is 26% off. Any that it didn't find in the gap (2) count as at its edge. That missed our pass mark, since it lacked over a fifth of the levels. It gave no value for 1 more. The tests of the method as it's run here weren't blind: the calculation, and our rules for which values count, were refined after results on those cases had been seen, though nothing was fitted to them."}, "values": {"host_band_gap_eV": 6.13, "stable_charges": [2, 1, 0, -2, -3, -4], "further_charges_may_be_stable": true, "transition_levels": [{"charges": "+2/+1", "above_valence_band_eV": 3.38, "below_conduction_band_eV": 2.75}, {"charges": "+1/0", "above_valence_band_eV": 4.74, "below_conduction_band_eV": 1.39}, {"charges": "0/-2", "above_valence_band_eV": 5.08, "below_conduction_band_eV": 1.05}, {"charges": "-2/-3", "above_valence_band_eV": 5.24, "below_conduction_band_eV": 0.89}, {"charges": "-3/-4", "above_valence_band_eV": 6.1, "below_conduction_band_eV": 0.03}], "capture_of_a_carrier": {"charge_before": 1, "captures": "hole", "zero_phonon_line_eV": 3.38, "relaxation_energy_eV": 0.72, "mean_phonon_energy_meV": 80, "huang_rhys_factor": 9.1, "classical_barrier_to_nonradiative_capture_eV": 2.46, "emission_peak_if_radiative_eV": 2.66, "emission_width_at_300_K_eV": 0.59}}}, "DD-RSH-CAM": {"method": {"name": "DD-RSH-CAM supercell at one k-point, with the atoms relaxed from where r²SCAN left them after a search in PBEsol, and also from where the other hybrid did, and corrected for its size, with r²SCAN's changes of energy in a larger supercell of 168 atoms", "program": "Our DFT code, after the semilocal runs in VASP 6.6.1, with our own scripts for the search, the relaxations and the size correction", "known_error": "As it's run here, against 9 measured levels of interstitials (all in Si or Ge), this method was 0.23 eV off on average, or 20% of the gap (54% at worst), and mostly too high, where guessing mid-gap is 26% off. Any that it didn't find in the gap (2) count as at its edge. That missed our pass mark, since it lacked over a fifth of the levels. It gave no value for 1 more. The tests of the method as it's run here weren't blind: the calculation, and our rules for which values count, were refined after results on those cases had been seen, though nothing was fitted to them."}, "values": {"host_band_gap_eV": 7.26, "stable_charges": [2, 1, -1, -2, -3], "transition_levels": [{"charges": "+2/+1", "above_valence_band_eV": 4.9, "below_conduction_band_eV": 2.36}, {"charges": "+1/-1", "above_valence_band_eV": 5.67, "below_conduction_band_eV": 1.59}, {"charges": "-1/-2", "above_valence_band_eV": 5.96, "below_conduction_band_eV": 1.3}, {"charges": "-2/-3", "above_valence_band_eV": 6.71, "below_conduction_band_eV": 0.55}], "capture_of_a_carrier": {"charge_before": 1, "captures": "hole", "zero_phonon_line_eV": 4.9, "relaxation_energy_eV": 0.74, "mean_phonon_energy_meV": 80, "huang_rhys_factor": 9.2, "classical_barrier_to_nonradiative_capture_eV": 5.9, "emission_peak_if_radiative_eV": 4.17, "emission_width_at_300_K_eV": 0.6}}}}, "agreement": "The functionals r²SCAN, HSE06 and DD-RSH-CAM agree that this defect can turn positive (a donor level) or negative (an acceptor level), but not on its charges: in r²SCAN it is stable at a charge of +2, +1, 0, −3 and −4; in HSE06 at +2, +1, 0, −2, −3 and −4; in DD-RSH-CAM at +2, +1, −1, −2 and −3. A level counts here however deep it is, and needn't dope the crystal. Further charges may be stable in r²SCAN and HSE06. Of the levels that can be compared, (+2/+1) differs most: r²SCAN, HSE06 and DD-RSH-CAM put it 55%, 55% and 67% of the way up their gaps, and differ by 12% of the gap. These results aren't independent: the hybrids start from r²SCAN's structures and spins, or from each other's, and try no other charge, and r²SCAN takes HSE06's band edges.", "formation_energy_from_the_elements_in_mid_gap": {"about": "The guest comes from its element at 0 K, and any atom that it replaces returns to its own, so no compound limits their chemical potentials. The Fermi level is in the middle of HSE06's gap, and each method has its own lowest charge there. The elements have r²SCAN's structures and magnetic orders in each method, but for weak moments and moves worth under 0.05 eV, and any change that r²SCAN found in a larger supercell is added in each. Unless it's noted otherwise, the r²SCAN and rev-vdW-DF2 values are VASP's, shifted by our DFT code's difference from it on single points in r²SCAN. The HSE06 value comes from the same code and supercells as its levels, with no dispersion forces. The rev-vdW-DF2 value comes from single points in VASP on r²SCAN's structures and spins, at each charge within 0.5 eV of the lowest in r²SCAN. HSE06's and rev-vdW-DF2's formation energies haven't been checked against measurements. The charge in mid-gap is +2 in r²SCAN, +2 in HSE06, +1 in rev-vdW-DF2. HSE06's value rests on elemental Mn, and a hybrid is poorly suited to a magnetic metal.", "r²SCAN": {"program": "VASP, shifted towards our DFT code", "charge": 2, "energy_eV": 2.71}, "HSE06": {"program": "our DFT code", "charge": 2, "energy_eV": 2.15, "by_charge_with_fermi_level_at_valence_band_top_eV": {"+2": -3.98, "+1": -0.59, "0": 4.15, "−2": 14.31, "−3": 19.55, "−4": 25.65}}, "rev-vdW-DF2": {"program": "VASP, shifted towards our DFT code", "charge": 1, "energy_eV": 3.31}, "agreement": {"on_the_sign": "they agree", "spread_eV": 1.16, "spread_as_percent_of_the_mean_size": 43}}, "explaining_quantities": {"about": "These are for the first supercell, and the charges that came out stable, except those whose energy is only an estimate. Each functional relaxes from the last one's structure, and stops once it's predicted to gain under 8 meV more (16 in r²SCAN, after its first step), so distances may be a few hundredths of an Å off its own minimum, or still the last one's. One k-point can split bonds that should be equal, by as much as 6% for a soft centre in a narrow gap, and so a splitting of that size doesn't show a real distortion. A guest's move off its site may be false too. Orbitals are Kohn–Sham ones at the supercell's one k-point, which misses the band edges, and count from that functional's own valence-band top with no correction for the cell's charge, so they aren't transition levels. The nearest atoms needn't all be bonded.", "host_band_edges_on_r²SCAN's_structure_with_the_mean_potentials_aligned": {"r²SCAN": {"valence_band_top_eV": 0.0, "conduction_band_bottom_eV": 5.33}, "HSE06": {"valence_band_top_eV": -0.71, "conduction_band_bottom_eV": 5.42}}, "host_static_permittivity_in_r²SCAN_principal_values": [7.6, 7.8, 7.8], "r²SCAN": {"moments_and_shares": "within VASP's atomic spheres", "by_charge": {"+2": {"no_atom_moved_in_this_functional": true, "nearest_atoms_Å": {"N": [2.19, 2.46, 2.51, 2.52, 2.57, 2.58, 2.63]}, "largest_move_of_a_host_atom_Å": 0.15, "the_cell's_moment_μB": 5, "moment_on_the_guest_μB": 4.51, "highest_filled_orbital": {"eV": -0.18, "percent_on_the_guest": 1}, "lowest_empty_orbital": {"eV": 2.96, "percent_on_the_guest": 94}}, "+1": {"nearest_atoms_Å": {"N": [2.39, 2.41, 2.42, 2.5, 2.58, 2.73, 2.78], "Si": [2.73, 2.8, 2.88]}, "largest_move_of_a_host_atom_Å": 0.12, "the_cell's_moment_μB": 4, "moment_on_the_guest_μB": 3.73, "highest_filled_orbital": {"eV": 3.53, "percent_on_the_guest": 91}, "lowest_empty_orbital": {"eV": 4.44, "percent_on_the_guest": 87}}, "0": {"nearest_atoms_Å": {"N": [2.28, 2.28, 2.28, 2.44, 2.82, 2.82], "Si": [2.71, 2.72, 2.72, 2.81, 2.82, 2.83]}, "largest_move_of_a_host_atom_Å": 0.05, "the_cell's_moment_μB": 3, "moment_on_the_guest_μB": 3.05, "highest_filled_orbital": {"eV": 3.43, "percent_on_the_guest": 83}, "lowest_empty_orbital": {"eV": 5.15, "percent_on_the_guest": 36}}, "-3": {"nearest_atoms_Å": {"Si": [2.16, 2.25, 2.39, 2.62], "N": [2.25, 2.27, 2.42]}, "largest_move_of_a_host_atom_Å": 1.62, "the_cell's_moment_μB": 2, "moment_on_the_guest_μB": 2.14, "highest_filled_orbital": {"eV": 2.86, "percent_on_the_guest": 86}, "lowest_empty_orbital": {"eV": 4.28, "percent_on_the_guest": 87}}, "-4": {"nearest_atoms_Å": {"Si": [2.19, 2.2, 2.22, 2.4, 2.69], "N": [2.2, 2.27, 2.57, 2.63]}, "largest_move_of_a_host_atom_Å": 1.65, "the_cell's_moment_μB": 1, "moment_on_the_guest_μB": 1.25, "highest_filled_orbital": {"eV": 3.05, "percent_on_the_guest": 84}, "lowest_empty_orbital": {"eV": 4.9, "percent_on_the_guest": 44}}}}, "HSE06": {"moments_and_shares": "Hirshfeld's and Voronoi's, in our DFT code", "by_charge": {"+2": {"nearest_atoms_Å": {"N": [2.21, 2.47, 2.51, 2.51, 2.59, 2.59, 2.63]}, "largest_move_of_a_host_atom_Å": 0.14, "the_cell's_moment_μB": 5, "moment_on_the_guest_μB": 4.58, "highest_filled_orbital": {"eV": -0.17, "percent_on_the_guest": 0}, "lowest_empty_orbital": {"eV": 4.57, "percent_on_the_guest": 76}}, "+1": {"nearest_atoms_Å": {"N": [2.39, 2.41, 2.42, 2.51, 2.58, 2.73, 2.78], "Si": [2.74, 2.8, 2.88]}, "largest_move_of_a_host_atom_Å": 0.13, "the_cell's_moment_μB": 4, "moment_on_the_guest_μB": 3.75, "highest_filled_orbital": {"eV": 3.45, "percent_on_the_guest": 76}, "lowest_empty_orbital": {"eV": 5.93, "percent_on_the_guest": 37}}, "0": {"nearest_atoms_Å": {"N": [2.29, 2.29, 2.29, 2.45, 2.81, 2.81, 2.83], "Si": [2.73, 2.74, 2.74, 2.81, 2.82]}, "largest_move_of_a_host_atom_Å": 0.05, "the_cell's_moment_μB": 3, "moment_on_the_guest_μB": 3.12, "highest_filled_orbital": {"eV": 3.84, "percent_on_the_guest": 59}, "lowest_empty_orbital": {"eV": 6.05, "percent_on_the_guest": 20}}, "-2": {"nearest_atoms_Å": {"N": [2.22, 2.27, 2.31], "Si": [2.28, 2.36, 2.6, 2.61]}, "largest_move_of_a_host_atom_Å": 1.55, "the_cell's_moment_μB": 3, "moment_on_the_guest_μB": 3.32, "highest_filled_orbital": {"eV": 2.19, "percent_on_the_guest": 42}, "lowest_empty_orbital": {"eV": 5.12, "percent_on_the_guest": 51}}, "-3": {"nearest_atoms_Å": {"Si": [2.17, 2.28, 2.41, 2.61], "N": [2.24, 2.25, 2.4]}, "largest_move_of_a_host_atom_Å": 1.62, "the_cell's_moment_μB": 2, "moment_on_the_guest_μB": 2.33, "highest_filled_orbital": {"eV": 2.92, "percent_on_the_guest": 68}, "lowest_empty_orbital": {"eV": 5.68, "percent_on_the_guest": 26}}, "-4": {"nearest_atoms_Å": {"N": [2.18, 2.25, 2.54, 2.65], "Si": [2.19, 2.21, 2.22, 2.41, 2.66]}, "largest_move_of_a_host_atom_Å": 1.64, "the_cell's_moment_μB": 1, "moment_on_the_guest_μB": 1.3, "highest_filled_orbital": {"eV": 3.1, "percent_on_the_guest": 68}, "lowest_empty_orbital": {"eV": 5.76, "percent_on_the_guest": 25}}}}, "DD-RSH-CAM": {"moments_and_shares": "Hirshfeld's and Voronoi's, in our DFT code", "by_charge": {"+2": {"nearest_atoms_Å": {"N": [2.23, 2.47, 2.5, 2.51, 2.59, 2.6, 2.64]}, "largest_move_of_a_host_atom_Å": 0.14, "the_cell's_moment_μB": 5, "moment_on_the_guest_μB": 4.67, "highest_filled_orbital": {"eV": -0.17, "percent_on_the_guest": 0}, "lowest_empty_orbital": {"eV": 6.73, "percent_on_the_guest": 30}}, "+1": {"nearest_atoms_Å": {"N": [2.38, 2.42, 2.44, 2.51, 2.58, 2.74, 2.79], "Si": [2.74, 2.81, 2.87]}, "largest_move_of_a_host_atom_Å": 0.13, "the_cell's_moment_μB": 4, "moment_on_the_guest_μB": 3.91, "highest_filled_orbital": {"eV": 4.18, "percent_on_the_guest": 70}, "lowest_empty_orbital": {"eV": 7.17, "percent_on_the_guest": 20}}, "-1": {"nearest_atoms_Å": {"Si": [2.43, 2.65, 2.8], "N": [2.45, 2.53, 2.57, 2.76, 2.79, 2.87, 2.93, 3.03]}, "largest_move_of_a_host_atom_Å": 0.63, "the_cell's_moment_μB": 4, "moment_on_the_guest_μB": 4.22, "highest_filled_orbital": {"eV": 3.99, "percent_on_the_guest": 41}, "lowest_empty_orbital": {"eV": 7.06, "percent_on_the_guest": 17}}, "-2": {"nearest_atoms_Å": {"N": [2.25, 2.28, 2.31], "Si": [2.34, 2.4, 2.62, 2.71]}, "largest_move_of_a_host_atom_Å": 1.53, "the_cell's_moment_μB": 3, "moment_on_the_guest_μB": 3.92, "highest_filled_orbital": {"eV": 2.89, "percent_on_the_guest": 27}, "lowest_empty_orbital": {"eV": 6.23, "percent_on_the_guest": 14}}, "-3": {"nearest_atoms_Å": {"Si": [2.21, 2.28, 2.53, 2.61], "N": [2.25, 2.3, 2.4]}, "largest_move_of_a_host_atom_Å": 1.6, "the_cell's_moment_μB": 2, "moment_on_the_guest_μB": 3.21, "highest_filled_orbital": {"eV": 3.95, "percent_on_the_guest": 53}, "lowest_empty_orbital": {"eV": 6.53, "percent_on_the_guest": 17}}}}}, "structure": {"host": {"relaxed_in": "r²SCAN", "relaxed_by": "our DFT code", "cell": {"a": 7.753, "c": 5.62}, "sites": [["Si", "6c", 0.082, 0.5124, 0], ["Si", "6c", 0.0863, 0.8328, 0.2922], ["N", "2a", 0, 0, 0.2929], ["N", "2b", "1/3", "2/3", 0.9444], ["N", "6c", 0.0034, 0.6852, 0.0387], ["N", "6c", 0.0456, 0.3902, 0.2727]], "starting_structure": "a calculated one from the Materials Project"}, "defect_in_r²SCAN": {"supercell_vectors_Å": [[3.876, -6.714, 5.62], [-7.753, 0.0, 5.62], [-3.876, -6.714, -5.62]], "the_16_nearest_atoms_from_the_guest_by_charge_Å": {"+2": [["N", 0.01, -0.03, 2.19], ["N", -0.96, 1.79, -1.39], ["N", 2.08, -0.11, -1.39], ["N", -1.09, -1.8, -1.39], ["N", 1.38, 2.17, 0.08], ["N", -2.58, 0.06, 0.08], ["N", 1.23, -2.33, 0.08], ["Si", -0.23, 2.82, -0.16], ["Si", -2.34, -1.67, -0.16], ["Si", 2.6, -1.25, -0.16], ["N", -1.02, 2.51, 1.37], ["N", 2.73, -0.41, 1.37], ["N", -1.68, -2.2, 1.37], ["Si", -2.57, 1.07, -1.34], ["Si", 2.26, 1.65, -1.34], ["Si", 0.35, -2.82, -1.34]], "+1": [["N", -1.19, -1.67, -1.23], ["N", -0.03, 0.15, 2.41], ["N", 2.09, 0.09, -1.22], ["N", 1.2, -2.18, 0.26], ["N", -1.03, 2.03, -1.22], ["N", -2.71, 0.25, 0.25], ["Si", 2.53, -1.04, 0.06], ["N", 1.38, 2.4, 0.25], ["Si", -2.39, -1.45, 0.03], ["Si", 0.29, -2.62, -1.15], ["Si", -0.26, 2.98, 0.04], ["N", -1.74, -2.0, 1.55], ["N", -0.04, 0.16, -3.09], ["Si", 2.22, 1.84, -1.15], ["Si", -2.61, 1.27, -1.14], ["N", 2.72, -0.24, 1.59]], "0": [["N", -1.18, -1.86, -0.58], ["N", 2.21, -0.08, -0.58], ["N", -1.02, 1.96, -0.58], ["N", 0.0, 0.01, -2.44], ["Si", -1.38, -1.0, -2.11], ["Si", 1.57, -0.68, -2.11], ["Si", -0.17, 1.71, -2.11], ["Si", 0.34, -2.74, -0.5], ["Si", -2.54, 1.1, -0.5], ["N", 1.26, -2.35, 0.9], ["N", -2.67, 0.1, 0.9], ["Si", 2.22, 1.67, -0.5], ["N", 1.42, 2.28, 0.9], ["Si", -2.33, -1.59, 0.7], ["Si", 2.56, -1.21, 0.7], ["Si", -0.22, 2.83, 0.69]], "-3": [["Si", -1.43, -0.49, -1.54], ["Si", -0.81, 2.06, -0.38], ["N", 0.39, -1.38, -1.73], ["N", 0.35, -1.99, 1.04], ["Si", -2.19, 0.04, 0.97], ["N", 1.31, 0.53, 1.96], ["Si", 1.18, -2.28, -0.52], ["Si", -0.09, 1.57, 2.31], ["Si", 1.13, -1.16, 2.37], ["N", -2.83, 0.14, -0.71], ["N", -1.34, 0.43, 2.61], ["N", -0.3, 2.84, 1.15], ["N", 0.2, 2.55, -1.78], ["Si", -1.25, -2.75, 1.1], ["N", -2.56, -1.7, 1.2], ["N", 2.81, -1.74, -0.26]], "-4": [["Si", -0.6, 2.0, -0.69], ["Si", -2.11, -0.01, 0.6], ["N", 0.53, -2.02, 0.69], ["Si", -1.22, -0.52, -1.78], ["N", 1.49, 0.49, 1.64], ["Si", 0.03, 1.54, 1.84], ["N", -1.19, 0.38, 2.25], ["N", 0.5, -1.45, -2.13], ["Si", 1.3, -1.19, 2.03], ["Si", 1.31, -2.27, -0.89], ["N", -2.72, 0.12, -1.07], ["N", -0.12, 2.9, 0.79], ["Si", -1.11, -2.72, 0.72], ["N", -2.48, -1.74, 0.88], ["N", 0.34, 2.57, -2.14], ["N", 2.96, -1.74, -0.61]]}}}, "notes": {"on all the methods": ["Charges from +3 to −5 were calculated, in a supercell of 84 atoms whose images lie 9.6 Å apart. There, at one mean-value k-point, away from Γ, VASP relaxed 173 defect structures with PBEsol, and then, with r²SCAN, the best at each charge that the defect held. A relaxation stops, often at its first step in the second functional, once it is predicted to gain under 4 meV more in the first or 8 meV in the second (16 after its first step), and that gain is counted. One that runs out of steps may have up to 50 meV left. The size correction (after Kumagai and Oba) uses a static permittivity of 7.6 to 7.8 by axis. Of the structures in PBEsol, 76 began from random places, at charges of +2, +1, 0, −1, −2, −3 and −4. Where PBEsol left other forms near the best there, the lowest few were relaxed in r²SCAN too. Last, 14 in PBEsol began from the best structure of a nearby charge, which led to a lower state at a charge of −2 and −3. That stage, with its finds carried to nearby charges, lowered the first supercell's own state by 0.44 eV at −2 and 1.03 eV at −3. Its best at −5 was so far from stable in PBEsol that it was taken no further.", "Only its likeliest places and some random ones were calculated, so a lower one may have been missed.", "A guest that takes a host atom's site, and leaves that atom between the others, can count as this defect too, but the search often misses such forms. The values aren't compared with those of the two as separate defects, which may cost less.", "Only the nearest neighbours are listed, so longer bonds may be left out.", "Every value leaves out spin–orbit coupling, which in r²SCAN hardly changes the host's gap.", "The host was relaxed with its symmetry kept. On a coarser k-mesh that both codes took, VASP's gap with the supercell's PAW files differs from our DFT code's in HSE06 by +0.006 eV (+0.1%), and in DD-RSH-CAM by +0.043 eV (+0.6%). The conduction-band bottom is set by our DFT code's gap, so depths below it from VASP's cells would change by as much against VASP's own.", "DD-RSH-CAM's share of exact exchange comes from the electronic permittivity in r²SCAN, and wasn't made self-consistent. Fitted to the screening in the random-phase approximation on r²SCAN's bands, its inverse range is 1.46 Å⁻¹.", "The search can still miss a lower structure. In 91 settled defects of a random sample, twelve further random starting structures at each charge that they held lowered the least energy at some Fermi level by over 0.1 eV in 11, in r²SCAN's first supercell. The median of those falls was 0.4 eV (17% of the gap), and the largest 1.9 eV. Counting unstable charges too, 27 of 424 states fell by over 0.1 eV. This record's values include no such further random structures.", "At a charge of −2, the search's last stage replaced its earlier state, for a gain of under 0.5 eV. That earlier state could still be the lower in a larger supercell or a hybrid.", "To scale any error here, 0.1 eV is 1.6% of this crystal's gap in HSE06. The tests and other runs of ours that the methods' notes cite mostly used earlier builds of the programs."], "on r²SCAN": ["At a charge of +3, HSE06's search found another spin lower, by up to 2.14 eV. That may not have been run or counted in r²SCAN, so its energy there may be too high, and a level wrong or missing.", "Aligned by the mean electrostatic potential, HSE06's valence-band top lies 0.71 eV below r²SCAN's, and its conduction-band bottom 0.09 eV above r²SCAN's, whose gap is 5.33 eV with the supercell's settings. Unless it is said below, a deep level stays put while those edges move, so its depth changes by that edge's shift.", "With r²SCAN, VASP also relaxed the states that are stable or nearly so in a larger supercell, of 168 atoms whose images lie 13.4 Å apart, and corrected them likewise. That changed their energies by +0.01 eV at +2, 0.00 eV at +1, +0.01 eV at 0, +0.06 eV at −1, +0.17 eV at −2, +0.28 eV at −3 and +0.44 eV at −4. The results include those changes, while the structures and the relaxation that follows a capture are the first cell's. Any other charge takes the change of the nearest one that was repeated. Counting from the valence-band top, the first cell alone gave (+2/+1) at 3.38 eV; (+1/0) at 4.47 eV; (0/−3) at 5.06 eV; (−3/−4) at 5.80 eV. A still larger cell might move (−3/−4) by up to as much again, either way.", "The level (0/−3) takes more than one electron at once (negative U), and there the charge −1 lies 0.22 eV higher and −2 lies 0.07 eV higher.", "At a charge of +2, with five unpaired electrons and 96% of the atoms' spin on one Mn, it has 7 N at 2.19 to 2.63 Å. At a charge of +1, with four unpaired electrons and 97% of the atoms' spin on one Mn, it has 7 N at 2.39 to 2.78 Å and 3 Si at 2.73 to 2.88 Å. At a charge of 0, with three unpaired electrons and 94% of the atoms' spin on one Mn, it has 4 N at 2.28 to 2.44 Å and 3 Si at 2.72 Å. At a charge of −3, with two unpaired electrons and 90% of the atoms' spin on one Mn, it has 4 Si at 2.16 to 2.62 Å and 3 N at 2.25 to 2.42 Å, and one N atom has moved 1.6 Å away from it. At a charge of −4, with one unpaired electron and 85% of the atoms' spin on one Mn, it has 4 Si at 2.19 to 2.40 Å and 4 N at 2.20 to 2.63 Å, and one N atom has moved 1.7 Å away from it.", "From its element at 0 K, whatever else that would form, it costs 0.26 eV less.", "At a charge of +1 the defect can capture a hole from the valence-band top, which frees 3.36 eV. The atoms then move, by 2.2 amu^½ Å in mass-weighted distance, and give 0.66 eV to phonons, so the emission peaks at 2.70 eV. Of that relaxation, 0.23 eV is the correction for the cell's size, mostly for the ions' polarisation beyond it. The motion and its forces are only those within the cell. By the forces that set off that motion, the phonons' mean energy is 78 meV, and so the Huang–Rhys factor is 8.5. That makes the band 0.53 eV wide at half its height in the cold, and 0.56 eV at 300 K. The two states' parabolas cross 2.7 eV up, which is the classical barrier to capture without light. Any error in HSE06's gap passes into these energies. Stiff modes rule the phonons' mean energy, so the Huang–Rhys factor is a lower bound. This isn't the light of a transition within Mn's own d or f shells, which wasn't calculated. The hole is taken from its band's edge, though by this method it first traps itself in this crystal, by perhaps 0.29 eV, which would lower the zero-phonon line by as much. In our tests of an earlier version of this method in GaN, emission peaks were 0.15 to 0.9 eV too low, or 4 to 26% of its gap.", "Where Mn has a partly filled d or f shell, its levels are less sure, since r²SCAN misplaces such a shell. That near the conduction-band bottom, and at so high a charge, (−3/−4) may not lie in the gap at all, given the error of the correction for the cell's size.", "No formation energy is given at a charge of +3, where the spin that lay lowest in PBEsol had some of its charge in a band, so that the one that was kept may be an excited state.", "N₂ is taken as no richer than at 1000 K and 1 bar, and all else is at 0 K. With the Fermi level less than 1.58 eV above the valence-band top its energy is below zero, so it would form until it had pushed the Fermi level back.", "The size correction reaches 2.5 eV in the first supercell, so the energy at a charge of −4 is less sure. By this method, the last electron at a charge of −4 is bound hardly more deeply, if at all, than one that traps itself in the perfect crystal, which gains 0.35 eV with its self-interaction avoided. So it may belong or pass to the host, and that charge may not be stable. HSE06 often makes so wide a gap too narrow, by a few tenths of an eV or, in the widest, by over 2 eV, so levels may lie further from one edge or both than is given, and one just inside the true gap may be missed. The edges' error also passes into the formation energies of charged states, and of those with a shallow or localised carrier.", "The chemical potentials rest on energies at 0 K in r²SCAN, by our DFT code, of the elements, the host and any competing phases, each relaxed within its symmetry and searched for lower magnetic states in small cells. Those phases were picked from lists of known and predicted crystals by earlier calculations and learned potentials' estimates, so one may have been missed. Unmeasured cells that seem to be only the host with a little of the guest weren't counted."], "on HSE06": ["Our DFT code then relaxed the perfect cell and ten of the defect's structures in HSE06, on the same lattice. The perfect cell's atoms moved by up to 0.01 Å, which gained 0.01 eV, and the defect's structures were given the same moves beforehand. The valence-band top and the gap of 6.13 eV are HSE06's by our DFT code for the crystal's own cell, whose atoms were relaxed likewise, but on a k-mesh and with its symmetry kept. That hardly changed the gap.", "At each structure's end our DFT code searched for a lower electronic state, with the net spin free. The atoms were held in that search, so it can miss a state that is lower only once they have moved. At a charge of +3 the state that counts is that search's, with four unpaired electrons, and lies 2.14 eV below the state with two unpaired electrons from which the search began, which is part of its gain on relaxing.", "At a charge of −1 the defect was also relaxed from the structure and spin that it has in DD-RSH-CAM, which gave the state that counts, whose gain on relaxing is from there.", "With r²SCAN, VASP also relaxed the states that are stable or nearly so in a larger supercell, of 168 atoms whose images lie 13.4 Å apart, and corrected them likewise. That changed their energies by +0.01 eV at +2, 0.00 eV at +1, +0.01 eV at 0, +0.06 eV at −1, +0.17 eV at −2, +0.28 eV at −3 and +0.44 eV at −4. HSE06 wasn't run in that cell, and its energies at those charges are given the same changes. A still larger cell might move a level by up to as much again, either way. Any other charge takes the change of the nearest one that was repeated.", "As the Fermi level rises through the gap, the defect's charge goes from +2 to +1, then 0, then −2, then −3, then −4. (+2/+1) lies 3.38 eV above the valence-band top and 2.75 eV below the conduction-band bottom. (+1/0) lies 4.74 eV above the valence-band top and 1.39 eV below the conduction-band bottom. (0/−2) lies 5.08 eV above the valence-band top and 1.05 eV below the conduction-band bottom. It takes more than one electron at once, but there the charge −1 lies 0.06 eV higher, so near that a negative U isn't shown. (−2/−3) lies 5.24 eV above the valence-band top and 0.89 eV below the conduction-band bottom. (−3/−4) lies 6.10 eV above the valence-band top and 0.03 eV below the conduction-band bottom.", "Counting from the valence-band top, the study from r²SCAN's energies, in the same gap, has (+2/+1) at 3.36 eV; (+1/0) at 4.48 eV; (0/−3) at 5.14 eV; (−3/−4) at 5.96 eV.", "At a charge of +2, with five unpaired electrons and 92% of the atoms' spin on one Mn, it has 7 N at 2.21 to 2.63 Å. At a charge of +1, with four unpaired electrons and 93% of the atoms' spin on one Mn, it has 7 N at 2.39 to 2.78 Å and 3 Si at 2.74 to 2.88 Å. At a charge of 0, with three unpaired electrons and 91% of the atoms' spin on one Mn, it has 4 N at 2.29 to 2.45 Å and 3 Si at 2.74 Å. At a charge of −2, with three unpaired electrons and 84% of the atoms' spin on one Mn, it has 3 N at 2.22 to 2.31 Å and 4 Si at 2.28 to 2.61 Å, and one N atom has moved 1.5 Å away from it. At a charge of −3, with two unpaired electrons and 82% of the atoms' spin on one Mn, it has 4 Si at 2.17 to 2.61 Å and 3 N at 2.24 to 2.40 Å, and one N atom has moved 1.6 Å away from it.", "The defect's own relaxation in HSE06 gained 2.18 eV at +3, 0.01 eV at +2, 0.00 eV at +1, 0.01 eV at 0, 0.04 eV at −1, 0.02 eV at −2, 0.01 eV at −3 and 0.02 eV at −4.", "At a charge of +1 the defect can capture a hole from the valence-band top, which frees 3.38 eV. The atoms then move, by 2.1 amu^½ Å in mass-weighted distance, and give 0.72 eV to phonons, so the emission peaks at 2.66 eV. Of that relaxation, 0.25 eV is the correction for the cell's size, mostly for the ions' polarisation beyond it. The motion and its forces are only those within the cell. By the forces that set off that motion, the phonons' mean energy is 80 meV, and so the Huang–Rhys factor is 9.1. That makes the band 0.56 eV wide at half its height in the cold, and 0.59 eV at 300 K. The two states' parabolas cross 2.5 eV up, which is the classical barrier to capture without light. Any error in HSE06's gap passes into these energies. Stiff modes rule the phonons' mean energy, so the Huang–Rhys factor is a lower bound. This isn't the light of a transition within Mn's own d or f shells, which wasn't calculated. This hybrid's light, as it's calculated here, wasn't checked against measurement.", "Where Mn has a partly filled d or f shell, its levels are less sure, since its starting structures and spins come from semilocal functionals, and a hybrid too can misplace such a shell. That near the conduction-band bottom, and at so high a charge, (−3/−4) may not lie in the gap at all, given the error of the correction for the cell's size.", "In the study in r²SCAN, the last electron at a charge of −4 is bound hardly more deeply, if at all, than one that traps itself in the perfect crystal, which gains 0.35 eV with its self-interaction avoided. So it may belong or pass to the host, and that charge may not be stable. HSE06 often makes so wide a gap too narrow, by a few tenths of an eV or, in the widest, by over 2 eV, so levels may lie further from one edge or both than is given, and one just inside the true gap may be missed."], "on DD-RSH-CAM": ["Our DFT code then relaxed the perfect cell and ten of the defect's structures in DD-RSH-CAM, on the same lattice. The perfect cell's atoms moved by up to 0.02 Å, which gained 0.04 eV, and the defect's structures were given the same moves beforehand. The valence-band top and the gap of 7.26 eV are DD-RSH-CAM's by our DFT code for the crystal's own cell, whose atoms were relaxed likewise, but on a k-mesh and with its symmetry kept. That widened the gap by 0.02 eV. DD-RSH-CAM's share of exact exchange falls from 100% at short range to 25% at long range, which is the inverse of the crystal's electronic permittivity, and is half way between at 0.3 Å.", "At each structure's end our DFT code searched for a lower electronic state, with the net spin free. The atoms were held in that search, so it can miss a state that is lower only once they have moved. At a charge of +3 the state that counts is that search's, with four unpaired electrons, and lies 2.51 eV below the state with two unpaired electrons from which the search began, which is part of its gain on relaxing.", "At a charge of −1 the defect was also relaxed from the structure and spin that it has in HSE06, which gave no clearly lower state that it holds tightly.", "With r²SCAN, VASP also relaxed the states that are stable or nearly so in a larger supercell, of 168 atoms whose images lie 13.4 Å apart, and corrected them likewise. That changed their energies by +0.01 eV at +2, 0.00 eV at +1, +0.01 eV at 0, +0.06 eV at −1, +0.17 eV at −2, +0.28 eV at −3 and +0.44 eV at −4. DD-RSH-CAM wasn't run in that cell, and its energies at those charges are given the same changes. A still larger cell might move a level by up to as much again, either way. Any other charge takes the change of the nearest one that was repeated.", "As the Fermi level rises through the gap, the defect's charge goes from +2 to +1, then −1, then −2, then −3. (+2/+1) lies 4.90 eV above the valence-band top and 2.36 eV below the conduction-band bottom. (+1/−1) lies 5.67 eV above the valence-band top and 1.59 eV below the conduction-band bottom. It takes more than one electron at once (negative U), and there the charge 0 lies 0.26 eV higher. (−1/−2) lies 5.96 eV above the valence-band top and 1.30 eV below the conduction-band bottom. (−2/−3) lies 6.71 eV above the valence-band top and 0.55 eV below the conduction-band bottom.", "Counting from the valence-band top, the study from r²SCAN's energies, in HSE06's gap of 6.1 eV, has (+2/+1) at 3.36 eV; (+1/0) at 4.48 eV; (0/−3) at 5.14 eV; (−3/−4) at 5.96 eV. That puts (+2/+1) 2.77 eV, (+1/0) 1.65 eV, (0/−3) 0.99 eV and (−3/−4) 0.17 eV below HSE06's conduction-band bottom.", "At a charge of +2, with five unpaired electrons and 93% of the atoms' spin on one Mn, it has 7 N at 2.23 to 2.64 Å. At a charge of +1, with four unpaired electrons and 95% of the atoms' spin on one Mn, it has 7 N at 2.38 to 2.79 Å and 3 Si at 2.74 to 2.87 Å. At a charge of −1, with four unpaired electrons and 88% of the atoms' spin on one Mn, it has 3 Si at 2.43 to 2.80 Å and 7 N at 2.45 to 2.93 Å. At a charge of −2, with three unpaired electrons and 78% of the atoms' spin on one Mn, it has 3 N at 2.25 to 2.31 Å and 4 Si at 2.34 to 2.71 Å, and one N atom has moved 1.5 Å away from it. At a charge of −3, with two unpaired electrons and 71% of the atoms' spin on one Mn, it has 4 Si at 2.21 to 2.61 Å and 3 N at 2.25 to 2.40 Å, and one N atom has moved 1.6 Å away from it.", "The defect's own relaxation in DD-RSH-CAM gained 4.05 eV at +3, 0.01 eV at +2, 0.01 eV at +1, 0.06 eV at 0, 0.21 eV at −1, 0.14 eV at −2, 0.13 eV at −3 and 0.08 eV at −4.", "At a charge of +1 the defect can capture a hole from the valence-band top, which frees 4.90 eV. The atoms then move, by 2.1 amu^½ Å in mass-weighted distance, and give 0.74 eV to phonons, so the emission peaks at 4.17 eV. Of that relaxation, 0.25 eV is the correction for the cell's size, mostly for the ions' polarisation beyond it. The motion and its forces are only those within the cell. By the forces that set off that motion, the phonons' mean energy is 80 meV, and so the Huang–Rhys factor is 9.2. That makes the band 0.57 eV wide at half its height in the cold, and 0.60 eV at 300 K. The two states' parabolas cross 5.9 eV up, which is the classical barrier to capture without light. Any error in DD-RSH-CAM's gap passes into these energies. Stiff modes rule the phonons' mean energy, so the Huang–Rhys factor is a lower bound. This isn't the light of a transition within Mn's own d or f shells, which wasn't calculated. This hybrid's light, as it's calculated here, wasn't checked against measurement.", "Where Mn has a partly filled d or f shell, its levels are less sure, since its starting structures and spins come from semilocal functionals, and a hybrid too can misplace such a shell."]}, "run_times": ["HSE06 single point, with a search for lower states, in our DFT code, 2 runs (84 to 85 atoms): 182 to 441 s each on 8 vCPUs (AMD EPYC, Intel Xeon).", "HSE06 relaxation, with a search for lower states, in our DFT code, 11 runs (84 to 85 atoms): 106 to 2,127 s each on 8 vCPUs (AMD EPYC, Intel Xeon).", "HSE06 band edges of the host in our DFT code (28 atoms): 16 s on 16 vCPUs (AMD EPYC).", "HSE06 relaxation of the host's own cell in our DFT code (28 atoms): 45 s on 8 vCPUs (AMD EPYC).", "HSE06 band edges of the host in our DFT code (28 atoms): 135 s on 8 vCPUs (Intel Xeon).", "DD-RSH-CAM single point, with a search for lower states, in our DFT code, 2 runs (84 to 85 atoms): 237 to 540 s each on 8 vCPUs (AMD EPYC, Intel Xeon).", "DD-RSH-CAM relaxation, with a search for lower states, in our DFT code, 11 runs (84 to 85 atoms): 117 to 12,275 s each on 8 vCPUs (AMD EPYC, Intel Xeon).", "DD-RSH-CAM band edges of the host in our DFT code (28 atoms): 34 s on 16 vCPUs (AMD EPYC).", "DD-RSH-CAM relaxation of the host's own cell in our DFT code (28 atoms): 90 s on 8 vCPUs (AMD EPYC).", "DD-RSH-CAM band edges of the host in our DFT code (28 atoms): 92 s on 8 vCPUs (AMD EPYC).", "HSE06 single point of a reference in our DFT code (29 atoms): 1,140 s on 8 vCPUs (AMD EPYC).", "r²SCAN single point, with a search for lower states, in our DFT code, 6 runs (84 to 85 atoms): 33 to 172 s each on 8 vCPUs (AMD EPYC, Intel Xeon).", "r²SCAN single point of a reference in our DFT code (29 atoms): 81 s on 8 vCPUs (AMD EPYC)."]}